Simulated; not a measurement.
{"material": "amorphous Si₇₄Mg₁₉B₇ oxide", "family": "silicate glasses and oxynitrides", "design": {"base": "Si", "second": "Mg", "second_percent": 19, "third": "B", "third_percent": 7, "fourth": null, "fourth_percent": 0, "nitrogen": 0}, "nominal_atomic_percent": {"B": 2.52, "Mg": 6.85, "O": 63.96, "Si": 26.67}, "method": "One cell of this glass, which learned potentials quenched from the melt and DFT then relaxed. One cell's values scatter about the glass's. Springs kept the hot anions from pairing. So fast a quench leaves more disorder than a real glass has, and the composition may really crystallise or unmix. VASP then calculated the cells in r²SCAN+rVV10 at one k-point, without spin. A cell counts as relaxed if no force is over 0.15 eV/Å. A learned potential proposes how the ions follow a strain or a field, and directions in which it slides are pinned. That can leave one cell's modulus a fifth too high. The moduli are Voigt's averages, an upper bound. Neighbours are counted within 1.32 times the cation's usual distance to its three nearest anions, and their means are over the cations. The mean bond length averages each kind of bond's median. The formation energy is from the elements' crystals and molecules, whose runs had their own cutoff and k-meshes, with no correction. The electrons' responses are plain r²SCAN's. The spectrum is of independent electrons on a finer mesh, with the empty bands raised by HSE06's shift. Tauc's line is fitted where α is 30,000 to 200,000 per cm, and no gap is given where it ends well below the cells' lowest transitions. The index is at 633 nm, from ε∞ in a finite field, with that spectrum's dispersion.", "check_against_measurements": {"summary": "Against measurements on dense films and bulk glasses of oxides and oxynitrides, this method's mean error, and its root-mean-square error in a change, were: density 1% low and 5% (45 cases); Young's modulus 18% low and 21% (29 cases); index 1% high and 3% (34 cases); dielectric constant κ 3% low and 37% (76 cases); Tauc gap 13% low and 23% (31 cases, and 1 with no value). Over amorphous materials of all sorts, they were 1% high and 2% for 50 bond lengths, and 1% high and 13% for 53 coordination numbers. No formation energy or thermal conductivity was compared.", "properties": {"density": {"bar": "met", "least_change_taken_as_resolved": "12%"}, "Young's modulus": {"bar": "missed, with an error in a change of 21% (23% among films), against a bar of 11% and 64% for predicting no change", "least_change_taken_as_resolved": "26%"}, "refractive index": {"bar": "missed, with an error in a change of 4.1% among films, against a bar of 3.5% and 19% for predicting no change", "least_change_taken_as_resolved": "7%"}, "dielectric constant κ": {"bar": "missed, with an error in a change of 37% (45% among films), against a bar of 15% and 90% for predicting no change", "least_change_taken_as_resolved": "57%"}, "Tauc gap": {"bar": "missed, with an error in a change of 23%, against a bar of 9% and 39% for predicting no change", "least_change_taken_as_resolved": "26%"}, "mean bond length": {"bar": "missed, with an error in a change of 2.7% among films, against a bar of 2% and 22% for predicting no change", "least_change_taken_as_resolved": "4%"}, "mean coordination number": {"bar": "missed, with an error in a change of 13% (15% among films), against a bar of 10% and 69% for predicting no change", "least_change_taken_as_resolved": "17%"}}}, "atoms_in_the_cell": {"B": 4, "Mg": 6, "O": 64, "Si": 26}, "density_g_per_cm3": 2.295, "youngs_modulus_gpa": 64.067, "mean_coordination": 3.944, "mean_bond_length_angstrom": 1.677, "formation_energy_ev_per_atom": -2.883, "static_dielectric_constant": 4.435, "refractive_index": 1.494, "tauc_gap_ev": 6.53, "bulk_modulus_gpa": 31.626, "shear_modulus_gpa": 27.559, "electronic_dielectric_constant": 2.205, "hse06_gap_between_levels_at_gamma_ev": 5.312, "failures": [], "structure_from_the_learned_potential": {"cubic_cell_side_angstrom": 11.181, "positions_angstrom": {"B": [[7.184, 0.139, 2.6], [9.703, 5.422, 10.889], [5.77, 1.479, 7.441], [7.588, 6.968, 2.987]], "Mg": [[2.344, 6.704, 3.678], [3.797, 6.815, 1.15], [6.918, 4.87, 0.945], [3.97, 3.811, 8.539], [10.055, 6.762, 5.561], [7.638, 4.279, 3.666]], "O": [[10.904, 5.89, 0.268], [0.137, 1.912, 6.5], [10.804, 8.861, 8.696], [5.292, 0.494, 6.6], [8.691, 4.896, 0.352], [2.382, 1.324, 1.709], [2.08, 6.108, 1.709], [4.037, 7.804, 10.468], [6.6, 8.666, 10.914], [5.961, 0.701, 2.6], [0.097, 2.459, 9.819], [6.117, 10.968, 9.772], [11.017, 6.557, 7.43], [3.662, 9.594, 5.999], [3.881, 0.448, 10.938], [3.549, 5.43, 9.506], [5.793, 9.207, 7.388], [1.338, 8.396, 6.649], [8.297, 0.921, 2.301], [8.184, 10.736, 0.128], [6.135, 7.05, 8.962], [1.307, 0.201, 10.638], [0.92, 4.652, 8.844], [5.64, 6.826, 6.315], [3.5, 10.888, 3.463], [10.316, 1.033, 0.57], [2.39, 9.94, 1.369], [8.342, 6.812, 6.421], [9.286, 9.235, 4.492], [5.123, 1.78, 8.644], [4.562, 4.288, 6.805], [7.335, 9.992, 2.84], [7.111, 7.515, 4.185], [0.159, 4.46, 2.406], [9.683, 10.263, 6.868], [2.683, 2.689, 9.33], [3.704, 8.088, 2.638], [9.324, 5.277, 4.162], [6.365, 3.391, 2.162], [0.456, 6.369, 4.33], [6.478, 5.085, 5.104], [10.039, 4.182, 7.261], [1.664, 7.43, 9.204], [8.564, 7.716, 2.354], [9.639, 5.565, 9.483], [7.144, 5.815, 2.573], [6.643, 2.432, 4.449], [3.801, 7.544, 7.877], [9.842, 9.998, 2.01], [1.75, 1.545, 4.277], [1.548, 4.014, 0.188], [8.26, 9.596, 8.996], [10.568, 0.303, 4.644], [6.916, 2.096, 7.067], [5.615, 6.223, 0.383], [7.99, 0.292, 5.314], [8.943, 2.724, 5.483], [1.914, 9.001, 4.128], [0.111, 3.813, 4.899], [3.846, 10.657, 8.476], [3.794, 5.758, 4.598], [4.156, 2.304, 3.422], [1.463, 10.892, 6.097], [10.223, 0.159, 9.236]], "Si": [[1.408, 3.449, 9.852], [2.949, 9.471, 2.846], [9.726, 10.026, 8.461], [0.719, 0.924, 5.352], [9.381, 10.626, 5.342], [5.739, 2.246, 3.058], [8.765, 9.195, 2.929], [2.949, 1.235, 3.23], [9.221, 0.105, 1.233], [10.678, 5.194, 8.346], [5.686, 7.398, 10.498], [7.606, 1.839, 5.608], [11.096, 0.967, 10.326], [4.647, 0.421, 9.536], [0.891, 5.163, 1.122], [7.287, 9.969, 10.236], [4.858, 5.269, 5.63], [7.111, 6.587, 5.5], [5.385, 7.675, 7.682], [10.892, 5.0, 3.846], [2.08, 9.466, 5.698], [2.475, 0.182, 0.558], [4.606, 10.284, 7.087], [0.662, 7.851, 8.023], [3.2, 6.933, 9.273], [10.4, 3.184, 6.069]]}}, "structure_relaxed_by_dft": {"cubic_cell_side_angstrom": 11.203, "positions_angstrom": {"B": [[7.2, 0.143, 2.615], [9.719, 5.424, 10.917], [5.755, 1.483, 7.439], [7.619, 6.983, 2.993]], "Mg": [[2.349, 6.707, 3.686], [3.806, 6.833, 1.16], [6.925, 4.888, 0.946], [3.974, 3.816, 8.547], [10.09, 6.763, 5.569], [7.643, 4.286, 3.655]], "O": [[10.92, 5.886, 0.292], [0.161, 1.922, 6.524], [10.814, 8.86, 8.702], [5.275, 0.494, 6.598], [8.695, 4.887, 0.333], [2.403, 1.329, 1.713], [2.086, 6.11, 1.712], [4.038, 7.818, 10.483], [6.591, 8.71, 10.935], [5.972, 0.707, 2.61], [0.098, 2.464, 9.834], [6.129, 11.003, 9.768], [11.049, 6.557, 7.438], [3.659, 9.592, 6.004], [3.889, 0.441, 10.95], [3.559, 5.436, 9.529], [5.802, 9.222, 7.384], [1.325, 8.413, 6.652], [8.31, 0.934, 2.314], [8.182, 10.774, 0.141], [6.148, 7.08, 8.986], [1.307, 0.214, 10.675], [0.927, 4.659, 8.864], [5.671, 6.828, 6.336], [3.498, 10.911, 3.478], [10.325, 1.048, 0.563], [2.401, 9.963, 1.374], [8.378, 6.813, 6.429], [9.312, 9.265, 4.507], [5.107, 1.785, 8.645], [4.583, 4.301, 6.822], [7.36, 10.016, 2.86], [7.134, 7.525, 4.198], [0.18, 4.452, 2.423], [9.701, 10.297, 6.892], [2.693, 2.695, 9.353], [3.701, 8.104, 2.652], [9.34, 5.274, 4.166], [6.355, 3.406, 2.157], [0.456, 6.372, 4.334], [6.496, 5.093, 5.105], [10.066, 4.183, 7.291], [1.672, 7.442, 9.204], [8.6, 7.741, 2.372], [9.682, 5.59, 9.509], [7.181, 5.828, 2.569], [6.685, 2.447, 4.436], [3.818, 7.544, 7.889], [9.859, 10.039, 2.015], [1.748, 1.55, 4.281], [1.546, 4.012, 0.188], [8.279, 9.623, 9.028], [10.586, 0.314, 4.669], [6.906, 2.099, 7.062], [5.63, 6.256, 0.389], [8.001, 0.293, 5.325], [8.972, 2.712, 5.526], [1.899, 9.03, 4.13], [0.104, 3.825, 4.922], [3.856, 10.658, 8.486], [3.807, 5.787, 4.619], [4.167, 2.305, 3.448], [1.47, 10.915, 6.106], [10.259, 0.146, 9.259]], "Si": [[1.411, 3.451, 9.87], [2.948, 9.494, 2.856], [9.745, 10.04, 8.485], [0.725, 0.929, 5.367], [9.396, 10.654, 5.365], [5.747, 2.254, 3.064], [8.795, 9.224, 2.942], [2.954, 1.242, 3.242], [9.231, 0.123, 1.236], [10.707, 5.204, 8.363], [5.694, 7.43, 10.52], [7.623, 1.844, 5.616], [11.117, 0.972, 10.349], [4.648, 0.419, 9.542], [0.897, 5.157, 1.132], [7.295, 10.01, 10.26], [4.878, 5.287, 5.645], [7.139, 6.592, 5.511], [5.403, 7.69, 7.693], [10.912, 5.0, 3.854], [2.075, 9.484, 5.704], [2.488, 0.183, 0.561], [4.608, 10.296, 7.085], [0.661, 7.862, 8.028], [3.208, 6.942, 9.286], [10.427, 3.184, 6.097]]}}, "run_times": ["melt and quench on the learned potential PET-MAD-S 1.6 (with VASP's single points, to correct its pressure), 6 runs (97 to 100 atoms): 5,205 to 7,462 s each on 4 vCPUs (AMD EPYC).", "r²SCAN+rVV10 relaxation in VASP, 6 runs (97 to 100 atoms): 252 to 436 s each on 16 vCPUs (AMD EPYC, Intel Xeon).", "r²SCAN response to a field in VASP, 4 runs (100 atoms): 1,079 to 1,565 s each on 16 vCPUs (AMD EPYC, Intel Xeon).", "r²SCAN response to a field in VASP (again, by damped steps, as the Born charges had missed their sum rule) (100 atoms): 1,657 s on 16 vCPUs (AMD EPYC).", "r²SCAN+rVV10 force constants in VASP, 4 runs (100 atoms): 484 to 626 s each on 16 vCPUs (AMD EPYC).", "r²SCAN+rVV10 elastic constants in VASP, 6 runs (97 to 100 atoms): 598 to 1,862 s each on 16 vCPUs (AMD EPYC, Intel Xeon).", "HSE06 levels in VASP, 4 runs (100 atoms): 139 to 189 s each on 16 vCPUs (AMD EPYC, Intel Xeon).", "r²SCAN optical spectrum in VASP, 4 runs (100 atoms): 444 to 626 s each on 16 vCPUs (AMD EPYC, Intel Xeon)."]}